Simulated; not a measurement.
{"formula": "K3Sr2OsO6", "space_group": "C2/m", "property": "effective masses", "method": {"name": "r²SCAN without spin–orbit coupling or phonons, as the bare bands' conductivity masses, averaged over each edge's carriers at 300 K", "program": "The DFT code and BoltzTraP2 26.3.1"}, "notes": ["A carrier's mass is the harmonic mean over directions.", "The distance to the next band is the least at one k-point, among the states within 0.1 eV of the edge.", "Spin–orbit coupling on its heavy atoms can change the masses markedly.", "The moments are held in their order, which a real crystal may have lost at 300 K. Another order, even of nearly the same energy, can halve or double a heavy mass.", "Values are capped at 50 mₑ. A heavier mass is only rough, and the interpolation's noise can make it far too light.", "The remaining notes are on the crystal's structure and ground state.", "With spin–orbit coupling a gap in r²SCAN is usually too narrow, so it needn't be nearer the real one than the gap without.", "The magnetic orders were compared without spin–orbit coupling, which is strong on Os, and can change which is lowest.", "r²SCAN can choose the wrong magnetic order, or give one to a crystal that really has none."], "caution": "Some of these results are doubtful; see the notes after them.", "values": {"electron_mass_mₑ": 7.6, "electron_masses_by_direction_mₑ": {"along a": 2.8, "along b": 47, "normal to the ab plane": "over 50"}, "electron_density_of_states_mass_mₑ": 11, "effective_density_of_conduction_states_at_300_K_per_cm3": 9.2e+20, "distance_to_the_next_conduction_band_of_its_spin_eV": 0.0, "hole_mass_mₑ": 8.5, "hole_masses_by_direction_mₑ": {"along a": 3.0, "normal to the ab plane": "over 50", "along b": "over 50"}, "hole_density_of_states_mass_mₑ": 15, "effective_density_of_valence_states_at_300_K_per_cm3": 1.5e+21, "distance_to_the_next_valence_band_of_its_spin_eV": 0.0}, "structure": {"cell": {"a": 6.058, "b": 10.489, "c": 6.421, "beta": 108.48}, "sites": [["K", "2a", 0, 0, 0], ["K", "4g", 0, 0.337, 0], ["Sr", "4h", 0, 0.1669, 0.5], ["Os", "2d", 0, 0.5, 0.5], ["O", "4i", 0.2878, 0, 0.687], ["O", "8j", 0.2004, 0.3626, 0.6888]], "relaxed_in": "r²SCAN", "starting_structure": "a calculated one from the Alexandria database"}, "ground_state": {"method": "r²SCAN", "program": "dft", "energy_above_hull_meV_per_atom": 11, "magnetic_order": "antiferromagnetic"}, "notes_on_the_results": {"notes": ["Electrons: 2.79 mₑ along a, 47.3 along b and 75 normal to the ab plane, with a harmonic mean of 7.64. Their density-of-states mass, with all bands and valleys, is 11.1 mₑ. At the edge's own wavevector, the next band of its spin lies 0.14 eV higher. Among the states within 0.1 eV of the edge, that vertical distance falls to zero.", "Holes: 2.98 mₑ along a, 99 normal to the ab plane and 150 along b, with a harmonic mean of 8.51. Their density-of-states mass, with all bands and valleys, is 15.3 mₑ. At the edge's own wavevector, the next band of its spin lies 0.10 eV lower. Among the states within 0.1 eV of the edge, that vertical distance falls to zero.", "The gap of these bands, 1.68 eV, is well under HSE06's, 2.95, so their edges may be other states than the real ones, or have other shapes.", "The magnetic cell is twice as large as the crystal's primitive cell. That folds the bands, so the next band can be the same one, brought from another wavevector.", "The remaining notes are on the crystal's structure and ground state.", "Without a U, the gap in r²SCAN of a compound with moments on an open d shell can be several times too narrow."], "on_the_method": {"known_error": "We have no test on magnets or on bands as narrow as its electrons' and holes', whose masses depend strongly on the functional, and whose real carriers often hop as small polarons."}}, "run_times": {"this_property": ["r²SCAN single point with band energies, 5 runs (24 atoms, 108 k-points, spin-polarised): from 30 s (bands at 44 k-points) to 1.9 min (bands at 320 k-points) on 16 vCPUs (Intel Xeon), summing to 5.8 min.", "BoltzTraP2, band interpolation and Boltzmann transport (24 atoms, 12 bands, 396 irreducible k-points): 6 s on 4 vCPUs (Intel Xeon).", "Together these used 93 vCPU-minutes."]}}